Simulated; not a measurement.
{"formula": "CuIrTe4", "space_group": "C2/m", "property": "relaxed structure and formation energy", "method": {"name": "r²SCAN+rVV10", "program": "dft"}, "notes": ["A learned potential took the relaxation's first steps, and DFT finished it. No distortion of lower symmetry was looked for, except any that an order of spins or orbitals brings, so the crystal may be unstable against one.", "The values with spin–orbit coupling rest on a further run, with no atom moved. All the others leave it out.", "The hull is built from a list of measured and predicted phases of these elements, in the same method. Most of those were relaxed by a learned potential and then loosely by DFT, which in a few left the potential's cell as it was.", "In our tests the cohesive energies of 22 transition metals missed by 0.4 eV per atom on average, and a compound carries its elements' errors in proportion.", "The states at the Fermi level are averaged over about 0.1 eV.", "A label such as Te1 counts that element's sites, in the structure's order.", "The formation energy is relative to fcc Cu, fcc Ir and trigonal Te.", "Our list of phases has no other structure of this formula, so none was compared."], "structure": {"cell": {"a": 12.417, "b": 3.988, "c": 6.997, "beta": 122.8}, "sites": [["Cu", "2a", 0, 0, 0], ["Ir", "2d", 0, 0.5, 0.5], ["Te", "4i", 0.1192, 0, 0.4343], ["Te", "4i", 0.3576, 0, 0.055]], "relaxed_in": "r²SCAN+rVV10", "before_relaxation": {"source": "a calculated one from the Alexandria database", "space_group": "C2/m", "cell": {"a": 12.589, "b": 4.026, "c": 7.11, "beta": 122.99}, "sites": [["Cu", "2a", 0, 0, 0], ["Ir", "2d", 0, 0.5, 0.5], ["Te", "4i", 0.1172, 0, 0.4325], ["Te", "4i", 0.3574, 0, 0.0573]]}}, "values": {"formation_energy_eV_per_atom": -0.17, "energy_above_hull_meV_per_atom": 42, "cohesive_energy_eV_per_atom": 3.79, "band_gap_eV": 0.0, "states_at_fermi_level_per_eV_per_atom": 0.38, "unenhanced_sommerfeld_coefficient_mJ_per_K2_per_mol_of_atoms": 0.89, "density_g_per_cm3": 8.74, "volume_Å3_per_atom": 24.27, "magnetic_order": "none", "formation_energy_with_spin_orbit_eV_per_atom": -0.161, "band_gap_with_spin_orbit_eV": 0.0, "states_at_fermi_level_with_spin_orbit_per_eV_per_atom": 0.41, "dimensions_of_bonding": 3, "is_polar": false, "nearest_neighbours_Å": {"Cu–Te": 2.56, "Ir–Te": 2.62}, "neighbours": {"Cu": "6 Te (2 at 2.56 and 4 at 2.83 Å) [CuTe₆ octahedron, uneven bonds, angles 81 to 99°]", "Ir": "6 Te (2 at 2.62 and 4 at 2.67 Å) [IrTe₆ octahedron, angles 83 to 97°]", "Te1": "1 Cu at 2.56 Å and 2 Ir at 2.67 Å", "Te2": "1 Ir at 2.62 Å, 2 Cu at 2.83 Å and 2 Te at 3.08 Å"}, "shortest_distances_of_other_pairs_Å": {"Cu–Cu": 3.99, "Ir–Ir": 3.99}, "lowest_mixture_of_other_formulas": [{"formula": "IrTe3", "space_group": "P2_1/c", "share_of_atoms": 0.667, "formation_energy_eV_per_atom": -0.284, "structure_is_by_analogy": true}, {"formula": "CuTe", "space_group": "Pmmn", "share_of_atoms": 0.333, "formation_energy_eV_per_atom": -0.069, "structure_is_from": "the Materials Project"}], "energy_above_that_mixture_meV_per_atom": 42}, "notes_on_the_results": {"notes": ["Through its 6 Te, Cu shares edges with 2 Cu and 4 Ir. Through its 6 Te, Ir shares edges with 4 Cu and 2 Ir.", "No lower state came from starting with parallel spins."], "on_the_method": {"known_error": "On compounds with a large volume per atom in our tests, it missed measured formation enthalpies by 0.06 eV per atom and volumes by 1.7% on average. Its competing phases and elements may have used any of our builds. Put on one zero, their energies agreed within 0.13 meV per atom in nine of ten, but about one magnetic run in fifty ended in another state."}}, "run_times": {"relaxation_and_ground_state": ["The learned potential PET-MAD, first guess at the structure, which DFT may not use (6 atoms): 9 s on 4 vCPUs (AMD EPYC).", "r²SCAN+rVV10 single point, 2 runs (6 atoms): 9 s (72 k-points, spin-polarised) and 11 s (225 k-points, light settings) on 4 vCPUs (AMD EPYC).", "r²SCAN+rVV10 single point, 3 runs (6 atoms): from 6 s (225 k-points, spin-polarised, light settings) to 9 s (640 k-points) on 16 vCPUs (AMD EPYC), summing to 23 s.", "r²SCAN+rVV10 relaxation (6 atoms, 288 k-points, 7 steps): 12 s on 16 vCPUs (AMD EPYC).", "r²SCAN+rVV10 single point with band energies (6 atoms, 300 k-points, bands at 432 k-points): 13 s on 16 vCPUs (AMD EPYC).", "r²SCAN+rVV10 single point with density of states (6 atoms, 135 k-points, 1,080-point k-mesh for the density of states): 11 s on 16 vCPUs (AMD EPYC).", "r²SCAN+rVV10+SOC single point with density of states (6 atoms, 135 k-points, 1,080-point k-mesh for the density of states): 29 s on 16 vCPUs (AMD EPYC).", "Together these used 25 vCPU-minutes."]}}